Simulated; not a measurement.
{"formula": "Ba2ScVO6", "space_group": "Fm-3m", "property": "refractive index and optical absorption", "method": {"name": "r²SCAN by independent particles, moved to HSE06's gap, without excitons, local fields, phonons or spin–orbit coupling", "program": "dft", "known_error": "In our tests on 54 crystals with direct gaps over 1.2 eV, it missed the refractive index measured below the gap by 3% on average, while Abbe numbers were about a quarter too high, and absorption near the edge was often only half the measured."}, "notes": ["The onsets share the error of HSE06's gap. In our tests on 25 oxides of early transition metals to which it gave 2 to 4 eV, HSE06 missed the measured gap, mostly an edge of absorption, by 0.4 eV on average, and was usually too wide.", "The remaining notes are on the crystal's structure and ground state.", "The gap in r²SCAN is typically 20 to 30% too narrow, by our tests."], "caution": "Some of these results are doubtful; see the notes after them.", "values": {"refractive_index_at_long_wavelengths": 2.35, "electronic_permittivity": 5.5, "refractive_index_at_589_nm": 2.51, "abbe_number": null, "onset_of_direct_absorption_at_1_per_μm_eV": 3.0, "onset_above_band_gap_eV": 0.3, "onset_of_direct_absorption_at_10_per_μm_eV": 3.2, "direct_absorption_at_589_nm_per_μm": 0, "efficiency_of_an_ideal_solar_cell_0.5_μm_thick_by_direct_absorption_percent": 4.8}, "structure": {"cell": {"a": 8.047}, "sites": [["Ba", "8c", 0.25, 0.25, 0.25], ["Sc", "4a", 0, 0, 0], ["V", "4b", 0.5, 0.5, 0.5], ["O", "24e", 0.2638, 0, 0]], "relaxed_in": "r²SCAN", "starting_structure": "a calculated one from the Alexandria database"}, "ground_state": {"method": "r²SCAN", "program": "dft", "energy_above_hull_meV_per_atom": 83, "magnetic_order": "none"}, "notes_on_the_results": {"notes": ["Every transition is moved up by 1.03 eV, which makes the least direct gap 2.75 eV, as in HSE06. The band gap in HSE06 is 2.70 eV, and without phonons nothing is absorbed between the two.", "The transition across r²SCAN's least direct gap, at X, is forbidden or nearly so: its Kane energy 2|p|²/m is under 0.01 eV. The first transition at that point whose mean Kane energy is 1 eV or more lies 0.58 eV higher.", "Up to 10 eV, the mean ε₂, smoothed by 0.1 eV, has peaks of 9.7 at 4.2 eV, 5.9 at 6.8 eV and 5.0 at 8.4 eV.", "The index rises by 0.1627 from 656 to 486 nm, for an Abbe number of 9.3, which doesn't count, since the crystal absorbs at or near those wavelengths.", "Sunlight (AM1.5G) offers 4.0 mA/cm² above the band gap of 2.70 eV, of which a film 500 nm thick on a mirror, with no reflection at its front, absorbs 2.2 by direct transitions. With only the radiative loss of a perfect absorber with that gap, a film's efficiency would be 4.8%."]}, "run_times": {"this_property": ["HSE06 single point (10 atoms, 4×4×4 k-mesh): 9 s on 16 vCPUs (AMD EPYC).", "r²SCAN single point with independent-particle optics (10 atoms, 5×5×5 k-mesh, 90 bands, k·p interpolation between the k-points): 24 s on 4 vCPUs (Intel Xeon).", "r²SCAN single point with independent-particle optics (10 atoms, 5×5×5 k-mesh, 1 k-point for the optics, 35 empty bands): 9 s on 4 vCPUs (Intel Xeon).", "Together these used 4.6 vCPU-minutes."]}}